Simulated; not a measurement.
{"material": "NiBi₃ with Fe on 1 of 8 Ni sites", "family": "alloyed compounds of solder joints and wire bonds", "design": {"compound": "NiBi3", "pad_additive": "Fe", "pad_percent": 10, "solder_additive": "none", "solder_percent": 20}, "formula": "Ni7FeBi24", "started_from": "a structure of the plain compound from a list of calculated crystals, which a learned potential may have relaxed", "space_group_of_that_start": "Pnma", "method": "r²SCAN, at 0 K, with the cell and atoms relaxed and without spin–orbit coupling", "check_against_measurements": {"summary": "For plain compounds the change of volume passed its check against diffraction, where differences between two missed by 1.6 percentage points (root mean square, 106 crystals), or 2.1 for those of Fe and Co (19). So did an additive's effect on it in alloys without Fe or Co, missing by 0.8 in 10 series. The heat was compared with calorimetry on 52 crystals, and on 11 additions, whose effects it missed by 3.7 kJ for each mole of atoms, against a bar of 2.5, and the energy above rivals is unchecked.", "properties": {"change of volume": {"bar": "missed, with an error in an additive's effect of 1.01 percentage points in alloys with Fe or Co, the only ones that missed, against a bar of 1 and 1.7 for predicting no change", "least_change_taken_as_resolved": "2.2 percentage points"}, "heat of reaction": {"bar": "missed, with an error in a change of 11 kJ for each mole of atoms, against a bar of 8 and 27 for predicting no change", "least_change_taken_as_resolved": "11.1 kJ/mol of atoms"}}}, "warnings": "The compound is in the lowest of the ordered structures that were tried, which isn't always the one that is known, and it may form only when hot or under pressure. Most measured compounds of Cu, Ni, Fe and Co give out more heat than is calculated, so a positive heat needn't mean that one doesn't form. The rivals are the elements and a list of binary compounds, calculated in the same way, with no solid solutions or ternary compounds. Phonons aren't tested.", "volume_change_on_forming_from_the_solid_elements_percent": -8.86, "heat_of_formation_kJ_per_mole_of_atoms": 4.92, "energy_above_its_rivals_kJ_per_mole_of_atoms": 6.5, "rivals_lowest_mixture_by_shares_of_the_atoms": {"Ni": 0.125, "Bi": 0.75, "Ni3Fe": 0.125}, "largest_move_of_an_atom_on_relaxing_angstrom": 0.37, "largest_strain_of_the_cells_shape_percent": 1.3, "passes_the_test_of_stability": true, "test_of_stability": "On relaxing, no atom moves by over 0.6 Å and the cell's shape strains by at most 12%. The crystal also lies at most 5 kJ for each mole of atoms above its rivals, or, if the compound without additives already lies above its own rivals, at most 5 kJ more than that.", "volume_cubic_angstrom_per_atom": 27.627, "density_g_per_cm3": 10.297, "structure_before_relaxing": {"cell_angstrom": [[8.9923, -4.1261, 0.0], [8.9923, 4.1261, 0.0], [-8.9923, 0.0, 11.811]], "symbols": ["Fe", "Ni", "Ni", "Ni", "Bi", "Bi", "Bi", "Bi", "Bi", "Bi", "Bi", "Bi", "Bi", "Bi", "Bi", "Bi", "Ni", "Ni", "Ni", "Ni", "Bi", "Bi", "Bi", "Bi", "Bi", "Bi", "Bi", "Bi", "Bi", "Bi", "Bi", "Bi"], "fractional_positions": [[0.17822, 0.17822, 0.01713], [0.82178, 0.32178, 0.98287], [0.16109, 0.16109, 0.48287], [0.83891, 0.33891, 0.51713], [0.91656, 0.41656, 0.88703], [0.08344, 0.08344, 0.11297], [0.52953, 0.02953, 0.61297], [0.47047, 0.47047, 0.38703], [0.7306, 0.2306, 0.58906], [0.2694, 0.2694, 0.41094], [0.64154, 0.14154, 0.91094], [0.35846, 0.35846, 0.08906], [0.66322, 0.66322, 0.6726], [0.33678, 0.83678, 0.3274], [0.49062, 0.49062, 0.8274], [0.50938, 0.00938, 0.1726], [0.67822, 0.67822, 0.01713], [0.32178, 0.82178, 0.98287], [0.66109, 0.66109, 0.48287], [0.33891, 0.83891, 0.51713], [0.41656, 0.91656, 0.88703], [0.58344, 0.58344, 0.11297], [0.02953, 0.52953, 0.61297], [0.97047, 0.97047, 0.38703], [0.2306, 0.7306, 0.58906], [0.7694, 0.7694, 0.41094], [0.14154, 0.64154, 0.91094], [0.85846, 0.85846, 0.08906], [0.16322, 0.16322, 0.6726], [0.83678, 0.33678, 0.3274], [0.99062, 0.99062, 0.8274], [0.00938, 0.50938, 0.1726]]}, "structure_after_relaxing": {"cell_angstrom": [[9.1292, -4.0962, -0.0159], [9.1292, 4.0962, -0.0159], [-9.1504, -0.0, 11.8365]], "symbols": ["Fe", "Ni", "Ni", "Ni", "Bi", "Bi", "Bi", "Bi", "Bi", "Bi", "Bi", "Bi", "Bi", "Bi", "Bi", "Bi", "Ni", "Ni", "Ni", "Ni", "Bi", "Bi", "Bi", "Bi", "Bi", "Bi", "Bi", "Bi", "Bi", "Bi", "Bi", "Bi"], "fractional_positions": [[0.178, 0.178, 0.02133], [0.81684, 0.32655, 0.97803], [0.15517, 0.15517, 0.48052], [0.84122, 0.34326, 0.51799], [0.92444, 0.42581, 0.89634], [0.0733, 0.0733, 0.09694], [0.5255, 0.02714, 0.60326], [0.47163, 0.47163, 0.39606], [0.74151, 0.24665, 0.59508], [0.2519, 0.2519, 0.40168], [0.60725, 0.18699, 0.90463], [0.35387, 0.35387, 0.09892], [0.66898, 0.66898, 0.67327], [0.3337, 0.83085, 0.32722], [0.49738, 0.49738, 0.82197], [0.50863, 0.00207, 0.17476], [0.6769, 0.6769, 0.0188], [0.32655, 0.81684, 0.97803], [0.65547, 0.65547, 0.4802], [0.34326, 0.84122, 0.51799], [0.42581, 0.92444, 0.89634], [0.57973, 0.57973, 0.10646], [0.02714, 0.5255, 0.60326], [0.97157, 0.97157, 0.39341], [0.24665, 0.74151, 0.59508], [0.7625, 0.7625, 0.41609], [0.18699, 0.60725, 0.90463], [0.85385, 0.85385, 0.10001], [0.16284, 0.16284, 0.67013], [0.83085, 0.3337, 0.32722], [0.99848, 0.99848, 0.82961], [0.00207, 0.50863, 0.17476]]}, "additives_sites": "One ordered arrangement, the lowest that the learned potential PET-MAD found on relaxing candidates. It also gave the starting volume.", "moments_from_a_parallel_start_bohr_magnetons": [2.32, -0.02, 0.0, -0.01, -0.03, -0.03, 0.0, -0.01, 0.01, -0.01, -0.0, 0.01, -0.0, 0.0, -0.01, -0.03, -0.08, -0.02, 0.01, -0.01, -0.03, -0.01, 0.0, 0.0, 0.01, 0.0, -0.0, -0.03, -0.0, 0.0, -0.03, -0.03], "unused_percentage": "Where the design's additive is \"none\", nothing is added, and the percentage beside it has no effect.", "run_times": ["search of arrangements with the learned potential PET-MAD (32 atoms): 24 s on 16 vCPUs (AMD EPYC).", "r²SCAN relaxation of the cell, 2 runs (32 atoms): 5,127 to 5,145 s each on 16 vCPUs (AMD EPYC, Intel Xeon).", "r²SCAN relaxation of the cell, 4 runs (32 atoms): 4,888 to 5,465 s each on 60 vCPUs (AMD EPYC, Intel Xeon)."]}